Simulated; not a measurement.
{"material": "amorphous ZrO₂", "defect": "interstitial Co", "method": "These results are calculated by density functional theory, in the hybrid HSE06 unless a key names another functional. The film is modelled by 6 periodic cells, with no surface, which were chosen from 12 for a low energy and a wide gap. First the learned potential PET-MAD-S 1.6 quenched them from the melt at about 70 K/ps, with springs to keep hot anions from pairing. r²SCAN then aged each by keeping whichever of over 100 local disturbances lowered it, and r²SCAN+rVV10 relaxed it to zero stress. Plain r²SCAN then relaxed its atoms once more. Each site is a random hollow of a cell. The film only relaxes about the defect, and isn't melted or annealed with it, so an impurity that was there during growth may be bonded otherwise. The search can move the defect by a bond or more, and to another place at each charge. Our plane-wave PAW DFT code relaxed each charge at fixed volume and spin, first in r²SCAN (500 eV) from distorted starts and from the neighbouring charges' structures, and then in HSE06 (450 eV) from the best of those, at Γ. Spin–orbit coupling and zero-point motion are left out. Charged cells have Kumagai and Oba's correction, and vertical levels that of Gake et al., both in our own code, with the film's dielectric constants from perturbation theory in r²SCAN, at Γ in one to three of its cells.", "known_error": "In our tests, mostly on vacancies, H and main-group guests in oxides and nitrides, a site's thermodynamic level in HSE06 moved by 0.05 eV in VASP at the same structures (root mean square), by 0.2 in a cell four times as large, and by 0.2 with 60% more starts, which moved a mean of six sites by 0.1. Most hardly moved, and a few by 1 eV or more. Those starts moved HSE06's vertical levels by 0.4 eV, and formation energies in both HSE06 and r²SCAN by 0.2, apart from two sites in Si₃N₄. Where we compared them, HSE06's gaps of such cells lay from about 1.5 eV under measured ones (SiO₂ and AlN) to about 1 over (Nb₂O₅), so whether a level near an edge is in a real film's gap isn't settled.", "check_against_measurements": "In HSE06, eleven vertical levels in amorphous oxides were 0.9 eV from measured absorption, photoemission and detrapping energies (root mean square), which misses our bar of 0.6, though an absorption also has the attraction that these leave out. The error in a change was 1.2 eV, against 2.1 for predicting none. HSE06's thermodynamic levels in two silicate glasses failed against redox potentials in melts: under 80% of pairs were in order, and changes were worse than predicting none. A melt compensates each charge and these cells don't, and the errors follow the defect's charge, by about 1 eV for each unit.", "definitions": "A level is the Fermi level at which two relaxed charges are equal in energy, whatever barrier lies between them. A vertical level keeps the atoms of its first charge, and has no attraction between electron and hole. Each method's edges are its own highest filled and lowest empty levels of the same cell with nothing added. They can be tail states, and they and the film's own traps can lie on the miscoordinated atoms that a fast quench leaves. U is the level at which a charge gains an electron less that at which it loses one. It is given only at sites where every carrier is on or beside the defect, and the spin on the Co changes in both steps with no bond between anions made or broken, so its mean needn't be the difference of the mean levels. A carrier counts as spread if under about half of it lies in a sphere of 15 atoms' volume. So small a cell can't hold a shallow, hydrogen-like state. A state with no unpaired electron is spin-restricted. Each method has its own state of each charge, which is the lowest that it found, except that one with a spread carrier has to be 0.7 eV lower to count, and one with a carrier trapped elsewhere 0.5 eV. Charges that weren't tried can be lower, as the film itself can trap further carriers. A bond is any contact within 0.45 Å of the covalent radii's sum that no third atom bridges at over 80°. Formation energies have the Fermi level at the method's own valence edge, and exchange atoms with fcc Co. They leave out what the glass itself gained, where undoing the defect shows a gain. If the Co held all the change, its formal valence would be the charge. An atom's spin or share is that in its Voronoi cell.", "charges_tried": ["+4", "+3", "+2", "+1", "0"], "site": "6 of 6", "place_angstrom": [7.45, 1.33, 3.4], "the_host_cells_atoms_by_number_of_bonds_in_r2scan": {"O": {"2": 3, "3": 46, "4": 23}, "Zr": {"5": 1, "6": 15, "7": 19, "8": 1}}, "structure_before_relaxing_made_from_the_r2scan_host": {"lattice_angstrom": [[10.994, 0.081, 0.074], [0.081, 10.905, 0.126], [0.074, 0.126, 11.398]], "positions_angstrom": {"O1": [4.86, 6.27, 2.72], "O2": [1.33, 9.78, 9.16], "O3": [1.56, 4.63, 2.19], "O4": [8.63, 9.08, 5.44], "O5": [1.15, 8.59, 0.86], "O6": [3.17, 3.55, 7.18], "O7": [1.29, 1.63, 1.76], "O8": [3.25, 0.79, 4.55], "O9": [8.78, 1.88, 11.35], "O10": [1.94, 6.89, 8.3], "O11": [4.23, 0.2, 7.14], "O12": [4.74, 4.0, 4.58], "O13": [1.36, 8.25, 5.72], "O14": [10.68, 7.02, 3.38], "O15": [9.12, 9.49, 0.29], "O16": [6.85, 5.17, 5.95], "O17": [9.93, 2.84, 2.06], "O18": [4.96, 5.86, 8.53], "O19": [7.55, 9.6, 9.31], "O20": [2.74, 5.62, 5.71], "O21": [7.05, 10.8, 6.62], "O22": [7.15, 7.21, 10.56], "O23": [6.08, 8.7, 4.34], "O24": [2.41, 1.27, 8.63], "O25": [8.53, 10.79, 3.04], "O26": [8.61, 3.41, 7.22], "O27": [5.68, 0.13, 3.44], "O28": [7.58, 5.42, 1.07], "O29": [0.25, 1.06, 4.26], "O30": [7.29, 3.99, 10.38], "O31": [9.87, 10.48, 9.27], "O32": [3.7, 9.11, 5.3], "O33": [3.99, 8.4, 8.26], "O34": [10.1, 6.32, 1.08], "O35": [4.88, 6.81, 5.82], "O36": [9.74, 4.17, 11.08], "O37": [2.22, 6.03, 0.09], "O38": [5.79, 3.35, 7.77], "O39": [5.4, 1.76, 5.48], "O40": [8.26, 4.4, 3.23], "O41": [3.13, 10.69, 11.05], "O42": [10.56, 3.95, 4.82], "O43": [4.65, 7.76, 10.76], "O44": [3.84, 3.52, 2.21], "O45": [0.65, 4.57, 8.17], "O46": [1.56, 3.14, 10.99], "O47": [7.77, 1.54, 8.84], "O48": [0.28, 0.12, 0.01], "O49": [0.97, 2.34, 6.91], "O50": [8.19, 2.13, 5.07], "O51": [9.76, 0.25, 6.69], "O52": [10.43, 7.45, 10.1], "O53": [6.68, 10.76, 0.66], "O54": [9.17, 5.47, 8.89], "O55": [4.88, 5.27, 11.4], "O56": [10.93, 6.08, 6.26], "O57": [7.51, 7.74, 2.2], "O58": [3.2, 4.48, 9.71], "O59": [2.13, 3.36, 4.54], "O60": [9.99, 8.19, 7.39], "O61": [2.49, 6.91, 3.2], "O62": [8.65, 6.5, 4.8], "O63": [4.62, 2.54, 10.69], "O64": [10.85, 9.64, 4.29], "O65": [10.77, 2.22, 9.39], "O66": [2.59, 9.57, 2.97], "O67": [6.43, 2.47, 2.07], "O68": [5.2, 10.3, 9.78], "O69": [3.85, 0.82, 1.68], "O70": [1.78, 10.8, 6.7], "O71": [5.13, 8.7, 1.71], "O72": [6.96, 8.06, 7.41], "Zr73": [1.81, 3.17, 8.94], "Zr74": [4.86, 4.76, 6.45], "Zr75": [8.81, 6.31, 2.68], "Zr76": [0.59, 2.77, 3.28], "Zr77": [10.78, 2.15, 0.3], "Zr78": [8.27, 11.0, 10.63], "Zr79": [2.06, 10.68, 1.35], "Zr80": [8.59, 9.63, 7.56], "Zr81": [4.85, 0.69, 11.36], "Zr82": [5.99, 8.37, 9.26], "Zr83": [1.09, 4.3, 6.12], "Zr84": [8.92, 3.3, 9.26], "Zr85": [1.01, 6.73, 1.73], "Zr86": [5.31, 10.55, 5.5], "Zr87": [2.97, 1.64, 6.38], "Zr88": [1.74, 10.13, 4.79], "Zr89": [10.83, 6.56, 8.28], "Zr90": [9.38, 0.24, 4.6], "Zr91": [4.16, 8.17, 3.35], "Zr92": [8.58, 4.17, 5.24], "Zr93": [4.9, 2.08, 3.3], "Zr94": [6.91, 7.29, 5.61], "Zr95": [7.09, 1.93, 6.89], "Zr96": [8.93, 6.11, 10.81], "Zr97": [6.99, 9.75, 2.47], "Zr98": [0.28, 0.51, 7.99], "Zr99": [10.95, 9.33, 10.79], "Zr100": [10.35, 7.87, 5.25], "Zr101": [8.01, 3.36, 1.32], "Zr102": [3.33, 10.3, 8.94], "Zr103": [2.94, 4.11, 0.49], "Zr104": [3.01, 7.53, 6.56], "Zr105": [3.26, 4.99, 3.58], "Zr106": [5.44, 4.09, 9.67], "Zr107": [3.37, 6.56, 9.74], "Zr108": [5.81, 6.78, 0.9], "Co109": [7.45, 1.33, 3.4]}}, "gap_in_hse06_ev": 5.24, "gap_in_r2scan_ev": 4.07, "levels": [{"charges": "+4/+3", "above_valence_edge_in_hse06_ev": 0.69, "below_conduction_edge_in_hse06_ev": 4.55, "above_valence_edge_in_r2scan_ev": 0.39}, {"charges": "+3/+2", "above_valence_edge_in_hse06_ev": 1.66, "below_conduction_edge_in_hse06_ev": 3.58, "above_valence_edge_in_r2scan_ev": 1.35}, {"charges": "+2/+1", "above_valence_edge_in_hse06_ev": 3.71, "below_conduction_edge_in_hse06_ev": 1.53, "above_valence_edge_in_r2scan_ev": 2.54}, {"charges": "+1/0", "above_valence_edge_in_hse06_ev": 4.24, "below_conduction_edge_in_hse06_ev": 1.0, "above_valence_edge_in_r2scan_ev": 3.29}], "vertical_levels": [{"from_charge": "+4", "to_charge": "+3", "above_valence_edge_in_hse06_ev": 1.69, "below_conduction_edge_in_hse06_ev": 3.55}, {"from_charge": "+3", "to_charge": "+4", "above_valence_edge_in_hse06_ev": -0.32, "below_conduction_edge_in_hse06_ev": 5.56, "notes_on_hse06": ["Here it lies within the valence band."]}, {"from_charge": "+3", "to_charge": "+2", "above_valence_edge_in_hse06_ev": 3.21, "below_conduction_edge_in_hse06_ev": 2.03}, {"from_charge": "+2", "to_charge": "+3", "above_valence_edge_in_hse06_ev": 0.41, "below_conduction_edge_in_hse06_ev": 4.83}, {"from_charge": "+2", "to_charge": "+1", "above_valence_edge_in_hse06_ev": 4.82, "below_conduction_edge_in_hse06_ev": 0.42}, {"from_charge": "+1", "to_charge": "+2", "above_valence_edge_in_hse06_ev": 2.49, "below_conduction_edge_in_hse06_ev": 2.74}, {"from_charge": "0", "to_charge": "+1", "above_valence_edge_in_hse06_ev": 3.19, "below_conduction_edge_in_hse06_ev": 2.04}], "u_by_charge_in_hse06_ev": {"+3": 0.98, "+2": 2.05, "+1": 0.53}, "states_in_hse06": [{"charge": "+4", "unpaired_electrons": 3, "carriers": "on or beside the defect", "lowest_of_the_charges_tried_at_fermi_levels": "below 0.69 eV", "formation_energy_in_r2scan_ev": -5.51, "correction_included_in_hse06_ev": 1.79, "bonds_of_the_added_Co": "O at 1.80, O at 1.82, O at 1.82, O at 1.83, O at 1.84 Å", "atoms_with_most_spin": [{"atom": "Co109", "spin": 2.3}, {"atom": "O67", "spin": 0.33, "from_the_added_atom_angstrom": 1.8, "bonds": "Co at 1.84, Zr at 2.09, Zr at 2.23 Å"}], "other_minima": [{"uncorrected_energy_over_this_in_hse06_ev": 0.37, "unpaired_electrons": 1}, {"uncorrected_energy_over_this_in_hse06_ev": 0.47, "unpaired_electrons": 5}], "unpaired_electrons_tried_in_either_method": [1, 3, 5], "starts": {"HSE06": 3, "r²SCAN": 23}, "largest_force_ev_per_angstrom": 0.019, "relaxed_positions_of_atoms_that_moved_over_0.15_angstrom": {"O4": [8.8, 9.26, 5.43], "O8": [3.51, 0.79, 4.58], "O12": [4.64, 3.87, 4.63], "O14": [10.7, 6.88, 3.45], "O15": [8.92, 9.65, 0.48], "O18": [4.88, 5.75, 8.42], "O20": [2.58, 5.58, 5.67], "O23": [6.01, 8.72, 4.48], "O25": [8.44, 11.02, 3.19], "O27": [5.88, 0.12, 3.29], "O29": [0.51, 0.92, 4.28], "O30": [7.31, 4.14, 10.17], "O35": [4.78, 6.66, 5.73], "O38": [5.82, 3.23, 7.66], "O39": [5.93, 1.71, 5.05], "O40": [8.45, 4.5, 3.36], "O42": [10.6, 3.75, 4.83], "O47": [7.87, 1.65, 8.81], "O50": [8.38, 1.91, 4.95], "O53": [6.63, 10.91, 0.51], "O56": [10.51, 5.85, 6.25], "O62": [8.54, 6.7, 4.78], "O64": [10.97, 9.53, 4.18], "O67": [6.63, 2.47, 2.45], "O71": [5.32, 8.76, 1.68], "Zr78": [8.27, 11.17, 10.55], "Zr87": [2.8, 1.63, 6.36], "Zr88": [1.82, 9.99, 4.79], "Zr90": [9.65, 0.14, 4.7], "Zr92": [8.84, 4.64, 5.4], "Zr93": [4.59, 2.04, 3.23], "Zr94": [6.75, 7.24, 5.67], "Zr95": [7.27, 1.98, 6.89], "Zr97": [7.24, 9.71, 2.02], "Zr101": [8.18, 3.43, 1.42], "Co109": [7.16, 1.31, 3.77]}}, {"charge": "+3", "unpaired_electrons": 2, "carriers": "on or beside the defect", "lowest_of_the_charges_tried_at_fermi_levels": "above 0.69 eV and below 1.66 eV", "formation_energy_in_r2scan_ev": -5.13, "correction_included_in_hse06_ev": 1.14, "bonds_of_the_added_Co": "O at 1.81, O at 1.84, O at 1.85, O at 1.92, O at 2.01 Å", "atoms_with_most_spin": [{"atom": "Co109", "spin": 1.84}, {"atom": "O67", "spin": 0.1, "from_the_added_atom_angstrom": 2.0, "bonds": "Co at 2.01, Zr at 2.03, Zr at 2.12 Å"}], "other_minima": [{"uncorrected_energy_over_this_in_hse06_ev": 0.06, "unpaired_electrons": 2}, {"uncorrected_energy_over_this_in_hse06_ev": 0.14, "unpaired_electrons": 4}], "unpaired_electrons_tried_in_either_method": [0, 2, 4], "starts": {"HSE06": 4, "r²SCAN": 19}, "largest_force_ev_per_angstrom": 0.022, "relaxed_positions_of_atoms_that_moved_over_0.15_angstrom": {"O4": [8.79, 9.23, 5.44], "O8": [3.47, 0.82, 4.57], "O11": [4.25, 0.33, 7.05], "O12": [4.63, 3.9, 4.61], "O18": [4.85, 5.77, 8.4], "O25": [8.39, 10.97, 3.24], "O29": [0.49, 0.94, 4.27], "O30": [7.29, 4.14, 10.19], "O35": [4.79, 6.72, 5.66], "O39": [5.89, 1.75, 5.13], "O40": [8.41, 4.48, 3.36], "O42": [10.6, 3.78, 4.82], "O50": [8.43, 1.98, 5.01], "O56": [10.52, 5.85, 6.25], "O62": [8.54, 6.67, 4.77], "O63": [4.77, 2.43, 10.55], "O64": [10.97, 9.54, 4.21], "O67": [6.54, 2.47, 2.36], "Zr87": [2.81, 1.66, 6.35], "Zr90": [9.63, 0.15, 4.69], "Zr92": [8.82, 4.59, 5.4], "Zr93": [4.64, 2.07, 3.2], "Zr95": [7.26, 1.97, 6.9], "Zr97": [7.0, 9.68, 2.32], "Zr101": [8.11, 3.38, 1.45], "Co109": [7.17, 1.32, 3.88]}}, {"charge": "+2", "unpaired_electrons": 3, "carriers": "on or beside the defect", "lowest_of_the_charges_tried_at_fermi_levels": "above 1.66 eV and below 3.71 eV", "formation_energy_in_r2scan_ev": -3.78, "correction_included_in_hse06_ev": 0.65, "bonds_of_the_added_Co": "O at 1.93, O at 1.96, O at 1.98, O at 2.05, O at 2.18 Å", "atoms_with_most_spin": [{"atom": "Co109", "spin": 2.67}], "other_minima": [{"uncorrected_energy_over_this_in_hse06_ev": 0.13, "unpaired_electrons": 3}], "unpaired_electrons_tried_in_either_method": [1, 3], "starts": {"HSE06": 2, "r²SCAN": 18}, "largest_force_ev_per_angstrom": 0.037, "relaxed_positions_of_atoms_that_moved_over_0.15_angstrom": {"O11": [4.24, 0.33, 7.05], "O12": [4.62, 3.9, 4.6], "O25": [8.38, 10.88, 3.24], "O27": [5.62, 0.09, 3.29], "O39": [5.78, 1.71, 5.16], "O50": [8.39, 2.14, 5.09], "O63": [4.73, 2.4, 10.53], "Zr87": [2.83, 1.67, 6.35], "Zr90": [9.55, 0.11, 4.68], "Zr93": [4.61, 2.02, 3.21], "Co109": [7.21, 1.53, 3.7]}}, {"charge": "+1", "unpaired_electrons": 2, "carriers": "on or beside the defect", "lowest_of_the_charges_tried_at_fermi_levels": "above 3.71 eV and below 4.24 eV", "formation_energy_in_r2scan_ev": -1.23, "correction_included_in_hse06_ev": 0.26, "bonds_of_the_added_Co": "O at 1.93, O at 1.98, O at 2.05, O at 2.15 Å", "atoms_with_most_spin": [{"atom": "Co109", "spin": 1.99}], "other_minima": [{"uncorrected_energy_over_this_in_hse06_ev": 0.12, "unpaired_electrons": 2}, {"uncorrected_energy_over_this_in_hse06_ev": 0.16, "unpaired_electrons": 2}], "unpaired_electrons_tried_in_either_method": [0, 2, 4], "starts": {"HSE06": 3, "r²SCAN": 20}, "largest_force_ev_per_angstrom": 0.033, "relaxed_positions_of_atoms_that_moved_over_0.15_angstrom": {"Zr93": [4.74, 2.09, 3.32], "Co109": [7.44, 1.62, 3.31]}}, {"charge": "0", "unpaired_electrons": 1, "carriers": "on or beside the defect", "lowest_of_the_charges_tried_at_fermi_levels": "above 4.24 eV", "formation_energy_in_r2scan_ev": 2.06, "bonds_of_the_added_Co": "O at 2.09, O at 2.12, O at 2.13, O at 2.15, O at 2.20 Å", "atoms_with_most_spin": [{"atom": "Co109", "spin": 1.66}, {"atom": "Zr92", "spin": -0.21, "from_the_added_atom_angstrom": 2.6, "bonds": "O at 2.05, O at 2.10, O at 2.12, O at 2.14, O at 2.28, O at 2.35 Å"}, {"atom": "Zr95", "spin": -0.17, "from_the_added_atom_angstrom": 2.8, "bonds": "O at 2.09, O at 2.11, O at 2.14, O at 2.15, O at 2.15, O at 2.29 Å"}], "other_minima": [{"uncorrected_energy_over_this_in_hse06_ev": 0.22, "unpaired_electrons": 3, "carriers": "some trapped elsewhere in the film"}, {"uncorrected_energy_over_this_in_hse06_ev": 0.31, "unpaired_electrons": 1}], "unpaired_electrons_tried_in_either_method": [1, 3], "starts": {"HSE06": 3, "r²SCAN": 19}, "largest_force_ev_per_angstrom": 0.017, "relaxed_positions_of_atoms_that_moved_over_0.15_angstrom": {"O12": [4.86, 4.12, 4.54], "O16": [6.99, 5.44, 6.27], "O27": [5.56, 0.05, 3.34], "O39": [5.45, 1.76, 5.33], "O50": [8.37, 2.07, 5.04], "O63": [4.77, 2.41, 10.57], "O67": [6.44, 2.5, 2.26], "Zr74": [5.07, 4.73, 6.45], "Zr92": [8.64, 4.37, 5.43], "Zr93": [4.65, 1.92, 3.19], "Co109": [6.72, 3.11, 4.3]}}]}